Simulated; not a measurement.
{"material": "amorphous SiO₂/largely crystalline HfO₂ with an oxide layer of Nb, at 3.6×10¹⁴ cations/cm²", "family": "thinner and thicker dipole layers between amorphous silica and largely crystalline hafnia", "design": {"dopant": "Nb", "codopant": null, "share": 50, "cations": 4}, "added_cations_1e14_per_cm2": {"Nb": 3.63}, "method": "Learned potentials made this structure. NEP89 quenched the two films, and PET-MAD relaxed them, and then, with every mass set to 25 u, melted the middle of the stack at 5000 K, held it at 3200 K for 4.5 ps, cooled it to 1400 K in 9 ps and then to 100 K, and relaxed it. r²SCAN at 500 eV (PAW, Γ point, dipole correction) then relaxed it for up to 12 steps, towards 0.12 eV/Å. Atoms tagged 0 stayed where the potentials put them, and those tagged 2 moved as one body. The undoped stacks' and crystalline oxides' values were calculated beforehand in the DFT code, with the same PAW files. A threshold shift is the vacuum step of a blank, which is the same stack with a layer of HfO₂, less this stack's. The blank's layer has as many cations as this one. What HSE06 adds to the blank is taken from a blank with eight. No cell was tested for whether bonds still join the silica to the hafnia.", "check_against_measurements": "At this dose the method failed its check. With La, Al and Y, mean shifts from the blank were 0.165 V off, where predicting no shift gives 0.166, though the three came out in the measured order. From the stack with no layer, which wasn't the check's zero, they were 0.05 V off. The measured values were interpolated or scaled from other doses, and the other elements and quantities are unchecked at this one. No measured shift was compared for Nb.", "limits": "There is no silicon channel, gate metal or fixed charge, and the layer was put at the interface by hand. The potentials have no explicit long-range electrostatics. PET-MAD's energies favour large dipoles more than r²SCAN's do, so it probably exaggerates differences between layers. The slab's free faces can set its gap. The melt's height is fixed by an assumed volume for each oxide, which the added thickness mostly repeats.", "note": "This is one small glass. Its step scatters from glass to glass by 0.6 to 1.2 V, depending on the layer, so only the mean of many is a prediction. A state's shares are as the DFT code divides it among the atoms, and another division would give other shares.", "zero_of_the_shifts": "The blank only adds HfO₂ to HfO₂, which should shift nothing, yet its vacuum step lies 0.21 ± 0.05 V from that of the stack with no layer, for an unknown cause. So the zero of these shifts is unsure by about that much, and those from the blank were mostly more negative than the measured ones.", "threshold_shift_of_all_cells_V": {"mean": -0.245, "standard_error": 0.067, "cells": 128, "mean_from_the_stack_with_no_layer": -0.032}, "r2SCAN": {"vacuum_step_hafnia_less_silica_eV": -1.551, "slab_gap_eV": 3.624, "highest_filled_state_shares": {"O": 0.95, "Si": 0.0, "Hf": 0.04, "Nb": 0.01}, "lowest_empty_state_shares": {"O": 0.32, "Si": 0.01, "Hf": 0.04, "Nb": 0.63}, "threshold_shift_V": 0.154, "largest_force_left_eV_per_angstrom": 0.103, "dopants": {"Nb": {"effective_coordination_number": 4.54, "oxygen_bond_angstrom": 1.91, "share_of_its_oxygens_on_Si": 0.22, "share_of_its_oxygens_on_Hf": 0.72}}, "Si_O_Si_bridges": 44, "oxygens_on_one_Si": 8, "O_O_bonds": 0}, "structure_from_the_learned_potentials": {"cell_angstrom": [10.5, 10.5, 28.0], "elements": "O Si Si Si O O O Si O O O Si Si O Si O Si Si Si O Si O O Si O O O Si Si O O O O O Si O O Si O O Si O O O O Si O O Si O O O O Si O Si O O O Si Si O O Si O O O O O O O O O O O O O O O Hf O O O Hf O O O Hf O O Hf O Hf O O O O Hf O O O Hf O O Hf O O Hf Hf Hf O O O Hf O Hf O O O O O Hf Hf Hf Hf O O O Hf Hf O O Hf O O O Hf Hf Hf O Hf O O O Nb Nb O O O O Nb O O Nb O O O O", "tags": "00111100000110111001000110100110001110100111110011010100111110001101111012212111111212121221211121122221122121122121221212122111122212221121222111111111111111", "positions_angstrom": [[3.377, 3.662, 5.853], [4.443, 4.417, 6.837], [7.071, 6.503, 9.051], [2.143, 1.767, 14.103], [7.275, 7.442, 12.624], [1.315, 6.416, 11.752], [4.053, 10.207, 8.301], [3.452, 9.07, 7.298], [10.32, 10.194, 5.666], [0.429, 7.787, 6.95], [9.6, 4.135, 7.164], [3.528, 8.805, 11.82], [4.704, 10.433, 9.776], [0.727, 4.237, 5.209], [3.276, 4.452, 14.574], [3.604, 0.875, 10.497], [0.739, 7.836, 11.206], [1.226, 7.245, 8.298], [0.24, 4.218, 8.283], [2.973, 4.837, 13.003], [5.361, 7.169, 6.781], [0.87, 9.965, 8.121], [9.397, 2.346, 5.176], [8.196, 8.13, 11.483], [0.844, 1.13, 10.045], [4.699, 8.564, 6.394], [8.494, 1.78, 10.934], [9.644, 3.925, 5.577], [10.428, 0.563, 8.796], [1.921, 8.93, 11.474], [8.984, 10.463, 9.27], [4.219, 6.012, 6.714], [7.773, 5.666, 7.808], [6.551, 6.678, 5.789], [2.202, 1.601, 10.868], [5.129, 3.423, 10.74], [10.033, 3.712, 9.68], [0.819, 9.331, 6.621], [3.337, 2.816, 14.491], [2.749, 7.837, 8.136], [1.814, 3.294, 6.056], [8.041, 7.392, 10.013], [2.009, 1.503, 12.483], [0.77, 2.574, 14.484], [5.83, 5.09, 12.63], [2.874, 5.959, 11.879], [6.019, 4.172, 6.444], [0.948, 5.666, 8.394], [7.831, 0.397, 10.343], [6.264, 0.494, 9.78], [9.992, 1.498, 7.543], [9.798, 8.115, 11.904], [1.41, 1.772, 5.645], [3.799, 3.962, 9.94], [2.364, 9.515, 6.17], [7.235, 5.285, 6.299], [3.759, 7.256, 12.31], [2.484, 3.117, 10.364], [0.509, 7.805, 9.625], [9.144, 3.291, 11.002], [6.248, 4.523, 11.19], [4.112, 3.984, 8.361], [5.928, 7.349, 8.309], [10.37, 1.303, 5.962], [6.164, 5.602, 10.008], [10.028, 3.688, 12.335], [1.483, 3.366, 7.654], [7.774, 9.697, 11.425], [4.572, 9.032, 10.595], [7.81, 4.162, 11.179], [3.414, 5.46, 10.446], [8.346, 4.826, 5.182], [10.373, 4.284, 17.138], [3.401, 5.265, 21.007], [10.4, 0.014, 21.004], [10.406, 1.202, 17.176], [6.899, 7.792, 20.817], [1.617, 6.605, 19.149], [5.149, 3.928, 18.935], [3.366, 7.979, 18.634], [3.357, 6.593, 17.218], [3.542, 1.322, 17.338], [0.215, 6.871, 16.93], [10.401, 3.791, 22.393], [1.415, 9.144, 18.434], [8.649, 2.497, 22.764], [8.663, 1.354, 19.112], [1.65, 1.128, 21.286], [6.93, 1.259, 17.226], [5.149, 7.75, 22.772], [3.401, 3.79, 22.389], [5.154, 7.826, 14.766], [5.152, 1.127, 21.287], [3.37, 4.06, 17.165], [7.462, 5.975, 15.015], [2.211, 0.461, 15.095], [3.399, 2.538, 20.803], [8.618, 0.065, 17.384], [5.208, 1.351, 19.141], [1.654, 4.937, 22.823], [3.4, 0.012, 21.001], [8.65, 6.383, 21.304], [1.649, 2.497, 22.757], [8.522, 3.858, 18.636], [1.697, 5.221, 17.405], [8.65, 10.194, 22.82], [10.401, 5.267, 21.011], [6.926, 7.882, 18.675], [10.399, 9.047, 22.399], [1.808, 0.292, 17.29], [6.886, 6.399, 17.353], [5.15, 2.496, 22.759], [10.393, 2.542, 20.806], [8.303, 4.939, 16.814], [5.151, 4.936, 22.822], [10.373, 7.814, 18.784], [10.391, 7.794, 20.818], [8.648, 7.751, 22.779], [4.632, 5.187, 15.127], [6.899, 2.54, 20.804], [3.433, 9.346, 17.026], [8.65, 1.13, 21.289], [6.836, 2.726, 18.664], [5.152, 6.379, 21.3], [6.902, 3.789, 22.392], [8.867, 9.159, 18.737], [5.114, 9.147, 18.833], [1.608, 3.845, 18.922], [3.764, 9.271, 14.913], [3.4, 9.045, 22.396], [6.902, 5.265, 21.009], [1.651, 10.192, 22.818], [10.332, 2.766, 18.622], [5.149, 10.192, 22.818], [1.648, 7.751, 22.771], [8.652, 4.938, 22.824], [5.057, 5.296, 17.372], [3.415, 2.757, 18.735], [6.9, 9.045, 22.398], [1.666, 1.353, 19.089], [1.65, 6.38, 21.301], [6.901, 0.012, 21.004], [3.398, 7.79, 20.815], [5.094, 6.655, 19.115], [6.161, 6.482, 13.925], [5.285, 0.062, 17.434], [5.122, 0.065, 15.592], [10.153, 6.256, 14.251], [6.637, 3.899, 16.897], [8.931, 3.902, 15.05], [0.152, 7.766, 15.26], [3.848, 9.79, 13.024], [9.666, 9.238, 15.904], [10.424, 4.222, 14.142], [6.915, 9.313, 17.191], [8.697, 6.663, 19.158], [1.807, 4.926, 15.241], [1.848, 8.243, 14.87]]}, "structure_after_r2SCAN": {"cell_angstrom": [10.5, 10.5, 28.0], "elements": "O Si Si Si O O O Si O O O Si Si O Si O Si Si Si O Si O O Si O O O Si Si O O O O O Si O O Si O O Si O O O O Si O O Si O O O O Si O Si O O O Si Si O O Si O O O O O O O O O O O O O O O Hf O O O Hf O O O Hf O O Hf O Hf O O O O Hf O O O Hf O O Hf O O Hf Hf Hf O O O Hf O Hf O O O O O Hf Hf Hf Hf O O O Hf Hf O O Hf O O O Hf Hf Hf O Hf O O O Nb Nb O O O O Nb O O Nb O O O O", "tags": "00111100000110111001000110100110001110100111110011010100111110001101111012212111111212121221211121122221122121122121221212122111122212221121222111111111111111", "positions_angstrom": [[3.377, 3.662, 5.853], [4.443, 4.417, 6.837], [7.077, 6.504, 9.042], [2.148, 1.581, 14.033], [7.317, 7.38, 12.6], [1.333, 6.365, 11.702], [4.053, 10.207, 8.301], [3.452, 9.07, 7.298], [10.32, 10.194, 5.666], [0.429, 7.787, 6.95], [9.6, 4.135, 7.164], [3.553, 8.735, 11.754], [4.726, 10.387, 9.762], [0.727, 4.237, 5.209], [3.311, 4.267, 14.452], [3.643, 0.825, 10.508], [0.757, 7.793, 11.185], [1.226, 7.245, 8.298], [0.24, 4.218, 8.283], [3.022, 4.727, 12.906], [5.361, 7.169, 6.781], [0.87, 9.965, 8.121], [9.397, 2.346, 5.176], [8.23, 8.094, 11.47], [0.852, 1.119, 10.028], [4.699, 8.564, 6.394], [8.49, 1.734, 10.912], [9.644, 3.925, 5.577], [10.428, 0.563, 8.796], [1.947, 8.88, 11.431], [8.997, 10.429, 9.258], [4.219, 6.012, 6.714], [7.773, 5.666, 7.808], [6.551, 6.678, 5.789], [2.227, 1.538, 10.838], [5.176, 3.37, 10.675], [10.05, 3.679, 9.667], [0.819, 9.331, 6.621], [3.358, 2.633, 14.349], [2.749, 7.837, 8.136], [1.814, 3.294, 6.056], [8.065, 7.388, 9.994], [1.975, 1.343, 12.426], [0.774, 2.348, 14.466], [5.85, 4.989, 12.584], [2.885, 5.897, 11.837], [6.019, 4.172, 6.444], [0.948, 5.666, 8.394], [7.844, 0.349, 10.329], [6.284, 0.433, 9.765], [9.992, 1.498, 7.543], [9.828, 8.071, 11.917], [1.41, 1.772, 5.645], [3.82, 3.919, 9.931], [2.364, 9.515, 6.17], [7.235, 5.285, 6.299], [3.765, 7.194, 12.274], [2.522, 3.061, 10.374], [0.486, 7.799, 9.614], [9.167, 3.225, 10.973], [6.289, 4.465, 11.136], [4.112, 3.984, 8.361], [5.928, 7.349, 8.309], [10.37, 1.303, 5.962], [6.194, 5.593, 10.008], [10.083, 3.528, 12.296], [1.483, 3.366, 7.654], [7.806, 9.66, 11.425], [4.588, 8.959, 10.528], [7.854, 4.124, 11.147], [3.433, 5.42, 10.404], [8.346, 4.826, 5.182], [10.388, 4.032, 16.95], [3.404, 4.951, 20.82], [10.403, -0.3, 20.817], [10.407, 0.939, 17.011], [6.903, 7.479, 20.63], [1.608, 6.32, 18.973], [5.157, 3.632, 18.776], [3.356, 7.705, 18.466], [3.353, 6.349, 17.049], [3.534, 1.07, 17.18], [0.223, 6.634, 16.746], [10.404, 3.477, 22.206], [1.416, 8.859, 18.263], [8.652, 2.184, 22.577], [8.66, 1.055, 18.935], [1.654, 0.814, 21.099], [6.94, 1.002, 17.029], [5.153, 7.436, 22.585], [3.404, 3.476, 22.202], [5.167, 7.618, 14.714], [5.156, 0.813, 21.1], [3.369, 3.813, 17.019], [7.555, 5.82, 14.928], [2.218, 0.246, 14.981], [3.402, 2.225, 20.616], [8.609, -0.204, 17.207], [5.23, 1.051, 18.952], [1.658, 4.624, 22.636], [3.404, -0.302, 20.814], [8.654, 6.069, 21.117], [1.653, 2.183, 22.57], [8.543, 3.56, 18.472], [1.698, 4.97, 17.254], [8.654, 9.88, 22.633], [10.405, 4.953, 20.824], [6.924, 7.625, 18.506], [10.403, 8.733, 22.212], [1.803, 0.026, 17.134], [6.86, 6.154, 17.206], [5.154, 2.182, 22.572], [10.396, 2.229, 20.618], [8.306, 4.713, 16.698], [5.154, 4.623, 22.635], [10.364, 7.544, 18.602], [10.395, 7.48, 20.631], [8.651, 7.437, 22.592], [4.669, 4.977, 15.027], [6.902, 2.227, 20.617], [3.448, 9.105, 16.885], [8.653, 0.816, 21.102], [6.848, 2.446, 18.478], [5.156, 6.065, 21.113], [6.905, 3.476, 22.205], [8.847, 8.868, 18.562], [5.114, 8.858, 18.673], [1.599, 3.562, 18.753], [3.77, 9.041, 14.781], [3.404, 8.732, 22.209], [6.906, 4.952, 20.822], [1.655, 9.879, 22.63], [10.339, 2.482, 18.443], [5.153, 9.878, 22.631], [1.651, 7.437, 22.584], [8.656, 4.625, 22.637], [5.059, 5.028, 17.227], [3.411, 2.494, 18.563], [6.904, 8.731, 22.211], [1.662, 1.066, 18.92], [1.654, 6.066, 21.114], [6.905, -0.302, 20.817], [3.402, 7.476, 20.628], [5.079, 6.366, 18.952], [6.246, 6.355, 13.86], [5.28, -0.211, 17.284], [5.124, -0.162, 15.445], [10.169, 6.0, 14.114], [6.652, 3.664, 16.751], [8.879, 3.659, 14.94], [0.138, 7.545, 15.083], [3.913, 9.714, 12.95], [9.648, 8.995, 15.752], [10.421, 3.998, 14.12], [6.904, 9.056, 17.031], [8.718, 6.346, 18.946], [1.835, 4.715, 15.114], [1.837, 8.034, 14.725]]}, "run_times": ["melt and quench of 2 cells with the learned potential PET-MAD, 64 runs (158 atoms): 1,985 to 5,702 s each on 4 vCPUs (AMD EPYC, Intel Xeon).", "r²SCAN relaxation, 128 runs (158 atoms): 85 to 743 s each on 16 vCPUs (AMD EPYC, Intel Xeon).", "HSE06 single point, 4 runs (158 atoms): 402 to 542 s each on 16 vCPUs (AMD EPYC)."]}